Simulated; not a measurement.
{"formula": "As2S3", "space_group": "P2_1/c", "property": "sound and Debye temperature", "units": {"Debye temperature": "K", "longitudinal speed of sound": "km/s", "transverse speed of sound": "km/s"}, "notes": ["The starting structure is a measured one from the Crystallography Open Database, with 20 atoms in the primitive cell.", "A method without structure_from relaxed the crystal itself. Its time sums all of its runs on this crystal, with any search of magnetic orders. A method with structure_from starts from that ground state, whose runs its time leaves out, and so does one with relaxed_again_from, which then relaxes the crystal by its own method. Runs on elements and free atoms, which many crystals share, are mostly left out too. Machines differ, so like runs' times can differ severalfold. K-points are counted before symmetry."], "calculated": {"the local density approximation": [{"method": "LDA, from the elastic constants", "program": "our DFT code", "structure_from": "LDA", "calculation": "Christoffel's equation for sound", "notes": ["LDA has no long-range dispersion forces, so any speed that rests on contacts between neutral layers, chains or molecules is unsure."], "values": {"longitudinal speed of sound": 3.69, "transverse speed of sound": 2.22, "Debye temperature": 251}, "vCPU_hours": 1.6, "longest_run": "Our DFT code, LDA relaxation in a fixed cell for the elastic constants (20 atoms, 48 k-points, 6 steps): 79 s on 16 vCPUs (AMD EPYC)"}], "GGAs": [{"method": "PBE, from the elastic constants", "program": "our DFT code", "structure_from": "PBE", "calculation": "Christoffel's equation for sound", "notes": ["PBE has no long-range dispersion forces, so any speed that rests on contacts between neutral layers, chains or molecules is unsure."], "caution": "Some of these results are doubtful; see the notes after them.", "values": {"longitudinal speed of sound": 1.98, "transverse speed of sound": 1.15, "Debye temperature": 84.7}, "vCPU_hours": 1.5, "longest_run": "Our DFT code, PBE relaxation in a fixed cell for the elastic constants (20 atoms, 32 k-points, 12 steps): 81 s on 16 vCPUs (Intel Xeon)", "notes_on_the_results": {"notes": ["Its relaxation moved far from the starting structure, so its bonding may differ from the real crystal's.", "Its layers, chains or molecules are all but unbound in this functional, so its volume probably depends on where the relaxation stopped."]}}, {"method": "PBEsol, from the elastic constants", "program": "our DFT code", "structure_from": "PBEsol", "calculation": "Christoffel's equation for sound", "notes": ["PBEsol has no long-range dispersion forces, so any speed that rests on contacts between neutral layers, chains or molecules is unsure."], "values": {"longitudinal speed of sound": 3.19, "transverse speed of sound": 1.95, "Debye temperature": 206}, "vCPU_hours": 1.3, "longest_run": "Our DFT code, PBEsol relaxation in a fixed cell for the elastic constants (20 atoms, 48 k-points, 6 steps): 51 s on 16 vCPUs (AMD EPYC)"}], "GGAs with dispersion forces": [{"method": "BEEF-vdW, from the elastic constants", "program": "VASP 6.6.1", "structure_from": "BEEF-vdW", "calculation": "Christoffel's equation for sound", "values": {"longitudinal speed of sound": 2.33, "transverse speed of sound": 1.3, "Debye temperature": 113}}, {"method": "optB86b-vdW, from the elastic constants", "program": "VASP 6.6.1", "structure_from": "optB86b-vdW", "calculation": "Christoffel's equation for sound", "values": {"longitudinal speed of sound": 3.37, "transverse speed of sound": 2.04, "Debye temperature": 219}}, {"method": "optB88-vdW, from the elastic constants", "program": "VASP 6.6.1", "structure_from": "optB88-vdW", "calculation": "Christoffel's equation for sound", "values": {"longitudinal speed of sound": 3.3, "transverse speed of sound": 1.94, "Debye temperature": 206}}, {"method": "PBE+D3, from the elastic constants", "program": "our DFT code", "structure_from": "PBE+D3", "calculation": "Christoffel's equation for sound", "values": {"longitudinal speed of sound": 3.46, "transverse speed of sound": 2.12, "Debye temperature": 233}, "vCPU_hours": 1.2, "longest_run": "Our DFT code, PBE+D3 relaxation in a fixed cell for the elastic constants (20 atoms, 48 k-points, 7 steps): 50 s on 16 vCPUs (AMD EPYC)"}, {"method": "rev-vdW-DF2, from the elastic constants", "program": "VASP 6.6.1", "structure_from": "rev-vdW-DF2", "calculation": "Christoffel's equation for sound", "values": {"longitudinal speed of sound": 3.33, "transverse speed of sound": 2.01, "Debye temperature": 216}}, {"method": "revPBE+D3, from the elastic constants", "program": "our DFT code", "structure_from": "revPBE+D3", "calculation": "Christoffel's equation for sound", "values": {"longitudinal speed of sound": 3.92, "transverse speed of sound": 2.46, "Debye temperature": 283}, "vCPU_hours": 1.6, "longest_run": "Our DFT code, revPBE+D3 relaxation in a fixed cell for the elastic constants (20 atoms, 48 k-points, 7 steps): 67 s on 16 vCPUs (AMD EPYC)"}, {"method": "rVV10, from the elastic constants", "program": "VASP 6.6.1", "structure_from": "rVV10", "calculation": "Christoffel's equation for sound", "values": {"longitudinal speed of sound": 3.43, "transverse speed of sound": 1.96, "Debye temperature": 211}}, {"method": "vdW-DF-cx, from the elastic constants", "program": "VASP 6.6.1", "structure_from": "vdW-DF-cx", "calculation": "Christoffel's equation for sound", "values": {"longitudinal speed of sound": 3.51, "transverse speed of sound": 2.16, "Debye temperature": 237}}, {"method": "vdW-DF2, from the elastic constants", "program": "VASP 6.6.1", "structure_from": "vdW-DF2", "calculation": "Christoffel's equation for sound", "values": {"longitudinal speed of sound": 2.88, "transverse speed of sound": 1.53, "Debye temperature": 150}}, {"method": "vdW-DF3-opt2, from the elastic constants", "program": "VASP 6.6.1", "structure_from": "vdW-DF3-opt2", "calculation": "Christoffel's equation for sound", "values": {"longitudinal speed of sound": 3.44, "transverse speed of sound": 2.07, "Debye temperature": 226}}], "meta-GGAs": [{"method": "MS2, from the elastic constants", "program": "VASP 6.6.1", "structure_from": "MS2", "calculation": "Christoffel's equation for sound", "notes": ["MS2 has no long-range dispersion forces, so any speed that rests on contacts between neutral layers, chains or molecules is unsure."], "values": {"longitudinal speed of sound": 2.7, "transverse speed of sound": 1.62, "Debye temperature": 148}}, {"method": "revTPSS, from the elastic constants", "program": "VASP 6.6.1", "structure_from": "revTPSS", "calculation": "Christoffel's equation for sound", "notes": ["revTPSS has no long-range dispersion forces, so any speed that rests on contacts between neutral layers, chains or molecules is unsure."], "values": {"longitudinal speed of sound": 2.87, "transverse speed of sound": 1.8, "Debye temperature": 174}}, {"method": "r²SCAN+D3, from the elastic constants", "program": "our DFT code", "structure_from": "r²SCAN+D3", "calculation": "Christoffel's equation for sound", "values": {"longitudinal speed of sound": 3.33, "transverse speed of sound": 1.98, "Debye temperature": 209}, "vCPU_hours": 2.0, "longest_run": "Our DFT code, r²SCAN+D3 relaxation in a fixed cell for the elastic constants (20 atoms, 40 k-points, 7 steps): 89 s on 16 vCPUs (Intel Xeon)"}, {"method": "r²SCAN+D4, from the elastic constants", "program": "our DFT code", "structure_from": "r²SCAN+D4", "calculation": "Christoffel's equation for sound", "values": {"longitudinal speed of sound": 3.25, "transverse speed of sound": 1.93, "Debye temperature": 200}, "vCPU_hours": 2.2, "longest_run": "Our DFT code, r²SCAN+D4 relaxation in a fixed cell for the elastic constants (20 atoms, 40 k-points, 7 steps): 1.7 min on 16 vCPUs (AMD EPYC)"}, {"method": "r²SCAN+rVV10, from the elastic constants", "program": "our DFT code", "structure_from": "r²SCAN+rVV10", "calculation": "Christoffel's equation for sound", "values": {"longitudinal speed of sound": 3.37, "transverse speed of sound": 2.01, "Debye temperature": 212}, "vCPU_hours": 5.0, "longest_run": "Our DFT code, r²SCAN+rVV10 relaxation in a fixed cell for the elastic constants (20 atoms, 40 k-points, 5 steps): 3.5 min on 16 vCPUs (Intel Xeon)"}, {"method": "r²SCAN, from the elastic constants", "program": "our DFT code", "structure_from": "r²SCAN", "calculation": "Christoffel's equation for sound", "notes": ["r²SCAN has no long-range dispersion forces, so any speed that rests on contacts between neutral layers, chains or molecules is unsure."], "values": {"longitudinal speed of sound": 2.81, "transverse speed of sound": 1.63, "Debye temperature": 156}, "vCPU_hours": 2.8, "longest_run": "Our DFT code, r²SCAN relaxation in a fixed cell for the elastic constants (20 atoms, 40 k-points, 8 steps): 2.2 min on 16 vCPUs (AMD EPYC)"}, {"method": "r²SCAN, from the elastic constants", "program": "VASP 6.6.1", "structure_from": "r²SCAN", "calculation": "Christoffel's equation for sound", "notes": ["r²SCAN has no long-range dispersion forces, so any speed that rests on contacts between neutral layers, chains or molecules is unsure."], "values": {"longitudinal speed of sound": 2.86, "transverse speed of sound": 1.67, "Debye temperature": 162}}, {"method": "SCAN, from the elastic constants", "program": "VASP 6.6.1", "structure_from": "SCAN", "calculation": "Christoffel's equation for sound", "notes": ["SCAN has no long-range dispersion forces, so any speed that rests on contacts between neutral layers, chains or molecules is unsure."], "values": {"longitudinal speed of sound": 2.94, "transverse speed of sound": 1.69, "Debye temperature": 164}}], "hybrid functionals": [{"method": "HSE06+D3, from the polycrystal's moduli", "program": "our DFT code", "structure_from": "HSE06+D3", "calculation": "small strains in HSE06", "notes": ["Our DFT code strained the relaxed crystal in HSE06+D3. Its stresses are corrected for a coarse k-mesh by runs of r²SCAN+rVV10."], "values": {"Debye temperature": 261}, "vCPU_hours": 18, "longest_run": "Our DFT code, HSE06+D3 relaxation in a fixed cell for the elastic constants (20 atoms, 12 k-points, 4 steps): 9.1 min on 16 vCPUs (AMD EPYC)"}, {"method": "HSEsol, from the polycrystal's moduli", "program": "our DFT code", "structure_from": "HSEsol", "calculation": "small strains in a hybrid", "notes": ["Our DFT code strained the relaxed crystal in HSEsol. Its stresses are corrected for a coarse k-mesh by runs of r²SCAN."], "values": {"Debye temperature": 203}, "vCPU_hours": 17, "longest_run": "Our DFT code, HSEsol relaxation in a fixed cell for the elastic constants (20 atoms, 12 k-points, 5 steps): 9.8 min on 16 vCPUs (AMD EPYC)"}, {"method": "PBE0, from the polycrystal's moduli", "program": "our DFT code", "structure_from": "PBE0", "calculation": "small strains in a hybrid", "notes": ["Our DFT code strained the relaxed crystal in PBE0. Its stresses are corrected for a coarse k-mesh by runs of r²SCAN."], "caution": "Some of these results are doubtful; see the notes after them.", "values": {"Debye temperature": 131}, "vCPU_hours": 31, "longest_run": "Our DFT code, PBE0 relaxation in a fixed cell for the elastic constants (20 atoms, 8 k-points, 7 steps): 20 min on 16 vCPUs (Intel Xeon)", "notes_on_the_results": {"notes": ["Its layers, chains or molecules are all but unbound in this functional, so its volume probably depends on where the relaxation stopped."]}}, {"method": "r²SCAN0, from the polycrystal's moduli", "program": "our DFT code", "structure_from": "r²SCAN0", "calculation": "small strains in a hybrid", "notes": ["Our DFT code strained the relaxed crystal in r²SCAN0. Its stresses are corrected for a coarse k-mesh by runs of r²SCAN."], "values": {"Debye temperature": 175}, "vCPU_hours": 25, "longest_run": "Our DFT code, r²SCAN0 relaxation in a fixed cell for the elastic constants (20 atoms, 12 k-points, 5 steps): 20 min on 16 vCPUs (Intel Xeon)"}, {"method": "r²SCANh, from the polycrystal's moduli", "program": "our DFT code", "structure_from": "r²SCANh", "calculation": "small strains in a hybrid", "notes": ["Our DFT code strained the relaxed crystal in r²SCANh. Its stresses are corrected for a coarse k-mesh by runs of r²SCAN."], "values": {"Debye temperature": 181}, "vCPU_hours": 21, "longest_run": "Our DFT code, r²SCANh relaxation in a fixed cell for the elastic constants (20 atoms, 12 k-points, 6 steps): 12 min on 16 vCPUs (AMD EPYC)"}]}, "without_a_value": [{"methods": ["Christoffel's equation for sound, on RPBE in our DFT code"], "why": "It ran, and gave no value of this that we count. Its report says: Hill's mean would give a bulk modulus of 3.8 GPa and a shear modulus of 2.1 GPa. Those may be far off, and don't count as results, since the strain ε₆ costs too little to tell whether the crystal is mechanically stable."}, {"methods": ["Christoffel's equation for sound, on revPBE in our DFT code"], "why": "It ran, and gave no value of this that we count. Its report says: Stiffness: a strain of about 1% moves atoms by up to 0.20 Å, too far for the stresses to be taken as linear in it, so there are no reliable elastic constants."}, {"methods": ["Christoffel's equation for sound, on BLYP in our DFT code"], "why": "It ran, and gave no value of this that we count. Its report says: Hill's mean would give a bulk modulus of 2.1 GPa and a shear modulus of 1.3 GPa. Those may be far off, and don't count as results, since the strain ε₆ costs too little to tell whether the crystal is mechanically stable."}, {"methods": ["Christoffel's equation for sound, on AM05 in VASP"], "why": "It ran, and gave no value of this that we count. Its report says: Stiffness: a strain of about 1% moves atoms by up to 0.63 Å, too far for the stresses to be taken as linear in it, so there are no reliable elastic constants."}, {"methods": ["Christoffel's equation for sound, on LAK in VASP"], "why": "It ran, and gave no value of this that we count. Its report says: Sound, from the elastic constants by VASP's LAK: not settled. Two cells with opposite strains lie on average 0.08 meV per atom lower than they would if their stress were linear in the strain, so the stresses give no reliable elastic constants. That happens where the atoms are about to shift off their places, and any strain of that kind tips them."}, {"methods": ["small strains in a hybrid, on B3LYP in our DFT code"], "why": "It ran, and gave no value of this that we count. Its report says: There are no elastic constants in B3LYP. The strained cells are first relaxed in r²SCAN, from the hybrid's structure. There a strain of about 1% moves atoms by up to 0.42 Å, too far for the stresses to be taken as linear in it. So in that functional, and at that lattice, the crystal is very soft along that motion, or unstable."}, {"methods": ["Christoffel's equation for sound, on OFR2 in VASP"], "why": "It ran, and gave no value of this that we count. Its report says: Sound, from the elastic constants by VASP's OFR2: not settled. Two cells with opposite strains lie on average 0.05 meV per atom lower than they would if their stress were linear in the strain, so the stresses give no reliable elastic constants. That happens where the atoms are about to shift off their places, and any strain of that kind tips them."}]}